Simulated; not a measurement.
{"formula": "Mg0.938Sn0.062O", "space_group": "Fm-3m", "property": "random alloy", "of": {"alloy": "Mg1-xSnxO", "x": 0.062}, "method": {"name": "r²SCAN on a special quasirandom cell of 130 atoms, at 0 K and without the entropy of mixing; the gap is HSE06's without spin–orbit coupling, self-consistent on one k-point, plus what a dense mesh adds in the end members, and with degenerate band edges averaged", "program": "The DFT code, and icet 4.0 for the arrangement", "known_error": "In our tests on 31 oxides and halides of Zn, Cd, Ga, In, Ge, Sn or Sb, HSE06's gap was nearly always narrower than the measured one, by 0.55 eV on average."}, "notes": ["In our tests two codes' mixing energies differed by up to 1.3 meV per atom, which here would be 0.05 eV in the interaction parameter.", "The cell holds only 4 Sn atoms, so it is a rough stand-in for a random alloy.", "The distances are means over each shared site's 6 nearest atoms.", "The formation energy is relative to hcp Mg, grey Sn and O₂ molecules."], "caution": "Some of these results are doubtful; see the notes after them.", "structure": {"cell": {"a": 4.282}, "sites": [[{"Mg": 0.938, "Sn": 0.062}, "4a", 0, 0, 0], ["O", "4b", 0.5, 0.5, 0.5]], "relaxed_in": "r²SCAN", "starting_structure": "one between the relaxed MgO and SnO, both begun in the structure of MgO, which is a measured one from the Crystallography Open Database"}, "values": {"band_gap_eV": 2.62, "band_gap_with_spin_orbit_eV": null, "gap_type": null, "bowing_at_this_x_eV": null, "end_members_gaps_in_this_structure_eV": {"MgO": 6.54}, "mixing_energy_meV_per_atom": 71.0, "interaction_parameter_eV_per_shared_site": 2.459, "formation_energy_eV_per_atom": -2.764, "density_g_per_cm3": 3.9, "volume_Å3_per_atom": 9.81, "volume_above_vegards_law_percent": 1.7, "mean_nearest_neighbour_distances_Å": {"Mg–O": 2.13, "Sn–O": 2.34}}, "ground_state": {"method": "r²SCAN", "program": "dft", "energy_above_hull_meV_per_atom": 113}, "notes_on_the_results": {"notes": ["The valence top has only 1% of its weight at Γ and the conduction bottom has only 32% of its weight at Γ. So the gap is neither direct nor indirect, and may be that of an impurity level within MgO's gap.", "The gap with spin–orbit coupling has no value, since the valence top's levels lie 0.79 eV apart in this cell, too far to count as one degenerate level, as our way of adding the coupling assumes. The gap without it is taken from the outermost of them.", "The bowing has no value, since SnO has no gap without exact exchange, and in HSE06 its bands may come closer than the 0.13 eV at the points that were read, or be inverted.", "By a learned potential, SnO would distort in this structure and gain 472 meV per atom. Its energy and volume leave that out, while the alloy's cell was free to distort, so the mixing energy may be too low, and the departure from Vegard's law may be the distortion's.", "Among measured and predicted phases the hull is of MgO (Fm-3m), Mg2SnO4 (P4_122) and Sn, and lies 42 meV per atom below the end members in this structure, from which the mixing energy is taken.", "The structure is the supercell's average, in MgO's symmetry, and the atoms lie up to 0.45 Å from its sites. A learned potential took the relaxation's first steps, and DFT finished it."]}, "run_times": {"this_property": ["r²SCAN single point, 6 runs (2 atoms): from 5 s (8×8×8 k-mesh, spin-polarised) to 7 s (520 k-points) on 4 vCPUs, summing to 35 s.", "r²SCAN relaxation, 5 runs (2 atoms): from 5 s (8×8×8 k-mesh, 4 steps) to 7 s (11×11×11 k-mesh, 5 steps) on 4 vCPUs, summing to 30 s.", "r²SCAN relaxation (130 atoms, 2×2×2 k-mesh, 6 steps): 1.8 min on 16 vCPUs (AMD EPYC).", "r²SCAN single point with band energies, 10 runs (2 atoms): from 3 s (8×8×8 k-mesh, bands at 2 k-points) to 13 s (65 k-points, bands at 3 k-points) on 4 vCPUs, summing to 60 s.", "r²SCAN single point with band energies (130 atoms, 1 k-point, bands at 1 k-point): 17 s on 16 vCPUs (AMD EPYC).", "The learned potential PET-MAD, first guess at the structure, which DFT may not use (2 atoms): 18 s on 4 vCPUs (AMD EPYC).", "The learned potential PET-MAD, relaxations of the shaken end members, with the choice of their supercell (130 atoms): 4.5 min on 4 vCPUs (AMD EPYC).", "HSE06 single point with band energies, 4 runs (2 atoms, bands at 3 k-points): from 2 s (7×7×7 k-mesh) to 33 s (65 k-points) on 16 vCPUs (Intel Xeon), summing to 57 s.", "icet and the learned potential PET-MAD, search for a special quasirandom structure, and its relaxation to start DFT from (130 atoms): 65 s on 4 vCPUs (AMD EPYC).", "r²SCAN+SOC single point with band energies, 2 runs (2 atoms, 65 k-points, bands at 3 k-points): 15 to 22 s each on 4 vCPUs (Intel Xeon).", "r²SCAN+SOC single point with band energies (130 atoms, 1 k-point, bands at 1 k-point): 57 s on 16 vCPUs (AMD EPYC).", "HSE06 single point with unfolded bands (130 atoms, 1 k-point, bands at 1 k-point): 11 min on 16 vCPUs (AMD EPYC).", "Together these used 4.7 vCPU-hours.", "Its runs, timed or not, include those on its pure end members."]}}